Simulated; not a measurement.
{"formula": "Rb2Ag2HgCl6", "space_group": "R-3m", "property": "Bader charges", "method": {"name": "r²SCAN+rVV10, with Bader's analysis of the density", "program": "our DFT code", "known_error": "In our tests on over 100 crystals, our DFT code's and VASP's mean charges of an element differed by 0.01 e in the median, and by about 0.3 e at most, in perchlorates, where our DFT code's match a calculation with all the electrons."}, "notes": ["A Bader charge is not an oxidation state: in a salt it's usually smaller, and in an alloy it also counts how the atoms share the space.", "Our own script averages the atoms' charges, and gives any maximum of the density on a bond between two like atoms of a non-metal or metalloid to those atoms.", "The values leave out spin–orbit coupling.", "The remaining notes are on the crystal's structure and ground state.", "r²SCAN+rVV10 puts Cu's and Ag's filled d levels too high, so such a compound's gap is typically 1 to 2 eV too narrow, and can close."], "structure": {"cell": {"a": 7.779, "c": 18.977}, "sites": [["Rb", "6c", 0, 0, 0.2284], ["Ag", "6c", 0, 0, 0.4252], ["Hg", "3a", 0, 0, 0], ["Cl", "18h", 0.1518, 0.8482, 0.0889]], "relaxed_in": "r²SCAN+rVV10", "starting_structure": "a calculated one from the Alexandria database"}, "values": {"mean_charges_e": {"Rb": 0.9, "Ag": 0.52, "Hg": 0.95, "Cl": -0.63}, "mean_basin_volumes_Å3": {"Rb": 31.9, "Ag": 23.3, "Hg": 19.6, "Cl": 32.7}}, "ground_state": {"method": "r²SCAN+rVV10", "program": "our DFT code", "energy_above_hull_meV_per_atom": 105, "magnetic_order": "none"}, "run_times": {"this_property": ["Our DFT code, r²SCAN+rVV10 single point with Bader charges (11 atoms, 5×5×5 k-mesh): 32 s on 4 vCPUs (Intel Xeon)."]}}